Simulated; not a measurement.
{"material": "amorphous P₁₀As₅Te₅₀S₃₅", "nominal_atomic_percent": {"As": 5.0, "P": 10.0, "S": 35.0, "Te": 50.0}, "how_its_cells_were_made": "A learned potential (a NEP) cooled 6 melts of about 100 atoms (starting temperature 1200 K) at 0.7 K/ps, under 0.3 GPa, and another, PET-MAD, annealed them. VASP, in r²SCAN+rVV10 without spin, then relaxed each glass's atoms and volume at 0 K. The melts were cooled under a load, which was chosen to bring six trial glasses near their measured densities. So fast a quench leaves more disorder than a real glass has, and the composition may really crystallise or unmix.", "cell": "Number 3 of 6. One cell's values scatter about the glass's.", "atoms_in_the_cell": {"As": 5, "P": 9, "S": 34, "Te": 48}, "structure": {"method": "A learned potential's quench, last relaxed in r²SCAN+rVV10 by our DFT code.", "cubic_cell_side_angstrom": 14.363, "positions_angstrom": {"As": [[4.95, 2.46, 10.18], [1.01, 8.4, 10.35], [7.29, 3.63, 1.99], [4.9, 12.74, 4.13], [8.59, 0.27, 12.22]], "P": [[7.83, 9.39, 0.86], [9.42, 11.23, 13.13], [7.22, 3.89, 5.16], [13.68, 5.64, 10.82], [2.54, 0.66, 4.5], [5.29, 4.35, 7.81], [9.9, 3.66, 0.14], [9.41, 14.16, 8.81], [5.91, 5.79, 0.33]], "S": [[4.2, 6.6, 1.24], [5.21, 6.2, 7.2], [0.28, 9.87, 12.01], [13.79, 3.91, 9.87], [2.87, 0.32, 6.42], [11.38, 11.0, 12.49], [6.41, 10.74, 0.62], [9.11, 13.19, 13.95], [7.66, 2.28, 3.86], [5.58, 2.98, 6.21], [6.54, 5.33, 3.9], [9.73, 10.24, 0.69], [12.72, 7.2, 10.01], [7.96, 1.07, 8.28], [11.1, 0.94, 9.21], [1.22, 6.42, 11.4], [4.38, 0.51, 3.44], [8.69, 4.35, 6.37], [9.12, 4.98, 1.63], [12.73, 5.04, 12.67], [1.25, 13.56, 3.73], [9.08, 13.07, 10.57], [8.98, 4.66, 12.81], [3.57, 3.48, 8.64], [10.54, 1.41, 12.41], [8.03, 8.04, 13.56], [1.78, 2.43, 3.91], [8.54, 2.08, 0.6], [9.79, 12.75, 7.42], [7.77, 8.06, 2.4], [6.14, 7.33, 13.21], [6.6, 3.99, 9.37], [3.29, 8.58, 10.81], [1.18, 9.27, 13.74]], "Te": [[9.38, 7.56, 10.23], [13.89, 4.3, 6.55], [3.51, 9.94, 13.87], [2.11, 5.07, 5.93], [5.04, 4.0, 13.05], [4.93, 13.93, 13.4], [2.71, 0.36, 9.82], [3.35, 4.56, 2.35], [3.92, 10.81, 10.06], [7.22, 12.41, 3.06], [11.97, 6.89, 13.96], [10.66, 9.62, 6.86], [2.28, 9.89, 3.16], [1.83, 3.25, 12.66], [13.8, 13.93, 11.09], [4.63, 1.89, 0.52], [14.32, 11.67, 9.37], [10.59, 9.94, 9.64], [13.3, 12.7, 7.01], [6.96, 13.55, 5.65], [0.03, 8.89, 6.15], [6.38, 10.4, 11.16], [11.03, 2.67, 3.81], [13.83, 7.26, 1.69], [5.46, 0.09, 9.15], [13.09, 12.51, 13.82], [11.5, 6.98, 6.98], [7.09, 11.15, 7.15], [4.66, 8.83, 4.11], [1.24, 11.52, 5.41], [10.37, 6.67, 4.43], [11.58, 12.54, 3.73], [1.16, 4.5, 0.68], [2.27, 13.38, 12.23], [11.33, 1.78, 6.81], [0.92, 14.36, 0.42], [6.88, 8.29, 9.36], [10.95, 0.38, 2.27], [8.58, 9.0, 4.72], [14.02, 1.09, 6.77], [13.44, 11.25, 2.04], [3.13, 11.97, 1.38], [11.87, 8.7, 3.02], [4.59, 9.98, 6.66], [2.04, 7.49, 7.31], [9.83, 3.21, 11.0], [13.85, 1.81, 13.24], [13.11, 4.54, 3.84]]}}, "density": {"method": "The volume that VASP's r²SCAN+rVV10 gave after the learned potential's quench.", "known_error": "It was about 4% under the measured density in 32 chalcogenide glasses and films.", "g_per_cm3": 4.41}, "thermal_conductivity": {"method": "Calculated by the harmonic theory of Allen and Feldman, in r²SCAN+rVV10 without spin, by our plane-wave PAW DFT code. That relaxed the cell's atoms again at its volume, to 0.003 eV/Å, and found its force constants by perturbation theory, at 300 eV and Γ. They were interpolated to 4×4×4 wavevectors. The long-ranged forces of the Born charges are left out in this cell, where the filled and empty levels at that k-point, which may be a defect's, lie within 0.5 eV, and the levels there are smeared by 0.05 eV. A mode's diffusivity sums its couplings to the others by the heat flux, and we gave that sum's delta function a Gaussian's standard deviation of 0.42 meV, which is four spacings of the lower half of the modes. The modes have Bose–Einstein statistics, and the structure is frozen at every temperature. Anharmonicity, the long free paths of sound waves, any electrons' heat and a film's interfaces are left out.", "known_error": "It usually reads low, and it failed its check on changes. For about 35 chalcogenide glasses and films at room temperature, it gave a median of about 0.75 of the measured value, and 0.6 to 1.15 for eight in ten. Most bulk selenides read about 0.7, as did Ge₂Sb₂Te₅, the best-measured film, while one laboratory's films and two Te-rich glasses mostly read high. It followed the changes among bulk Ge–Ga–Se glasses, but among like tellurides it did worse than assuming none. Other temperatures are unchecked, and many such glasses soften or crystallise below 600 K.", "at_300_k_w_per_m_k": 0.13, "along_x_y_and_z_at_300_k_w_per_m_k": [0.115, 0.134, 0.141], "by_temperature_w_per_m_k": {"100 K": 0.12, "150 K": 0.126, "200 K": 0.128, "250 K": 0.129, "300 K": 0.13, "400 K": 0.131, "500 K": 0.131, "600 K": 0.131}}, "run_times": ["r²SCAN+rVV10 relaxation, perturbation theory and Allen–Feldman sums in our DFT code (96 atoms): 749 s on 16 vCPUs (AMD EPYC)."]}